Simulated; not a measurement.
{"material": "Ru₂Si on ZnSe(110)", "family": "semiconductors under one contact", "design": {"semiconductor": "ZnSe", "face": "(110)", "contact": "Ru2Si"}, "name": "Ru₂Si on ZnSe(110)", "semiconductor": "ZnSe", "semiconductor_face": "(110)", "contact": "Ru2Si", "contact_structure": "Co₂Si type", "contact_space_group": "Pnma", "spin": "none, so any magnetic order is left out", "terminating_element": null, "segregated_element": null, "method": "Periodic cells of alternating semiconductor and contact, each with two interfaces and its own orientation of the contact, which takes the strain. The learned potential PET-MAD chose each cell's endings and arrangement. Our DFT code then relaxed all but the semiconductor's middle in r²SCAN (PAW, 480 eV). A barrier joins r²SCAN's Fermi level to the bulk's HSE06 band edges through the electrostatic potential in that middle, with spin–orbit coupling in the valence edge. It and the interface energy are means of the cell's two interfaces. The interface energy is against the bulk semiconductor and the strained contact, whose strain energy is the learned potential's, at the chemical potentials given, which are in the middle of any range that is left free, and against the pure element for any added atoms. That with no reservoir has each cell at the potentials that favour it least, of those that the two crystals allow. A relaxation has settled once its forces are under 0.12 eV/Å and the next step promises under 0.03 eV, or once they are under 0.35 eV/Å and two steps have gained under 0.03 eV.", "check_against_measurements": {"summary": "The calculated electron barriers were compared with 84 published values, for cleanly laid metals and a few silicides on 16 semiconductors, and their difference between two semiconductors under one contact was 0.42 eV off (root mean square), or 0.38 eV without two partly finished cases. Diamond, SiC, GaN and ZnO were then set aside, as their barriers had been 0.6 to 1.2 eV off in separate checks of changing the contact, and on the other eleven it was 0.30 eV off, against 0.58 eV for predicting none, with barriers that were 0.16 eV too low on average, and nearly 0.4 eV on ZnS, ZnTe and CdTe. The difference between two contacts on one III–V crystal was worse than predicting none, and so was that between two nitrides or other such compounds on Si or Ge. On Ge, counting a later comparison, six of the seven contacts that were calculated under 0.35 eV measure 0.49 to 0.60. The ordered alloys, InAs, GaSb, AlSb, AlP, BP, BAs, BeTe, CdSe, the polar faces of CdS, compound contacts on any of these but Si and Ge, hole barriers, interface energies and the effect of changing the face are unchecked.", "properties": {"electron barrier": {"bar": "missed, with an error in a change of 0.42 eV, against a bar of 0.40 and 1.50 for predicting no change, once two partly finished cases are counted", "least_change_taken_as_resolved": "0.45 eV"}}, "failed": {"a barrier's change between two contacts on one III–V crystal": "an error in a change of 0.22 eV, against a bar of 0.40 and 0.17 for predicting no change", "a barrier's change between two nitrides or other such compounds on Si or Ge": "an error in a change of 0.36 eV, against a bar of 0.40 and 0.26 for predicting no change"}}, "notes": ["with one cell, the barrier is that of the arrangement found, and another search could give a different one", "every interface is clean and at 0 K; the search lets the outer 3 to 4 Å of each crystal mix, which for a reactive metal can take up most or all of the contact, as that may be only 11 Å thick", "the search is short and can miss the lowest arrangement, and the barriers have no image lowering or band bending", "the k-mesh is shifted to leave out the zone's centre, so states at a band's very edge aren't sampled; a negative barrier means that the Fermi level lies in the band, and its size is rough", "VASP supplied the band edges' small steps from the k-mesh to the true extrema, and the spin–orbit shift"], "electron_barrier_eV": 0.91, "hole_barrier_eV": 1.38, "hse06_band_gap_eV": 2.29, "interface_energy_J_per_m2": 1.02, "interface_energy_with_no_reservoir_J_per_m2": 1.3, "values_are": "means over the cells", "cells_without_a_result": 0, "barrier_standard_error_eV": 0.19, "barrier_standard_error_is": "from the difference between a cell's two interfaces", "chemical_potentials_against_the_elements_eV": {"Zn": -0.85, "Se": -0.85, "Ru": -0.3, "Si": -0.6}, "cells": [{"contact_face": "(010)", "contact_strains_percent": [-6.1, -6.7], "area_angstrom2": 68.1, "formula": "Ru61Se39Si33Zn38", "electron_barrier_eV": 0.91, "hole_barrier_eV": 1.38, "interface_energy_J_per_m2": 1.02, "rough_electron_barriers_at_the_semiconductors_upper_and_lower_faces_from_the_field_in_its_middle_eV": [0.72, 1.1], "k_mesh": [4, 4, 1], "largest_force_eV_per_angstrom": 0.224, "relaxation_settled": true, "thickest_mixed_layer_angstrom": 0.0, "contact_atoms": 94, "contact_atoms_over_3.6_angstrom_from_the_semiconductors": 70, "structure_from_the_learned_potential": {"lattice_angstrom": [[4.007, 5.667, 0.0], [-8.015, 5.667, 0.0], [-5.913, -0.073, 43.933]], "species": ["Ru", "Ru", "Si", "Ru", "Ru", "Ru", "Ru", "Si", "Ru", "Si", "Ru", "Si", "Si", "Si", "Si", "Ru", "Si", "Ru", "Ru", "Ru", "Si", "Ru", "Ru", "Zn", "Se", "Se", "Zn", "Se", "Se", "Se", "Se", "Zn", "Zn", "Zn", "Zn", "Zn", "Zn", "Se", "Se", "Se", "Se", "Se", "Se", "Zn", "Zn", "Zn", "Se", "Se", "Se", "Zn", "Zn", "Zn", "Se", "Se", "Se", "Zn", "Zn", "Zn", "Se", "Se", "Se", "Zn", "Zn", "Zn", "Se", "Se", "Se", "Zn", "Zn", "Zn", "Se", "Se", "Se", "Zn", "Zn", "Zn", "Se", "Se", "Se", "Zn", "Zn", "Zn", "Se", "Se", "Se", "Zn", "Zn", "Zn", "Zn", "Zn", "Zn", "Se", "Se", "Se", "Se", "Zn", "Se", "Zn", "Se", "Zn", "Ru", "Ru", "Ru", "Ru", "Ru", "Ru", "Ru", "Si", "Si", "Si", "Si", "Si", "Si", "Si", "Ru", "Ru", "Ru", "Ru", "Si", "Ru", "Ru", "Ru", "Ru", "Si", "Si", "Ru", "Ru", "Si", "Si", "Ru", "Ru", "Ru", "Ru", "Ru", "Ru", "Si", "Si", "Si", "Si", "Ru", "Ru", "Ru", "Ru", "Ru", "Ru", "Ru", "Ru", "Si", "Si", "Ru", "Ru", "Si", "Si", "Ru", "Ru", "Ru", "Ru", "Ru", "Ru", "Si", "Si", "Si", "Si", "Ru", "Ru", "Ru", "Ru", "Ru", "Ru", "Ru", "Ru"], "cartesian_positions_angstrom": [[1.148, 3.154, -16.704], [-2.453, 5.755, -16.491], [-0.281, 1.384, -16.574], [-1.989, 3.038, -16.54], [-4.434, 9.694, -16.235], [-6.354, 5.88, -16.406], [1.867, 5.818, -16.247], [-4.152, 4.117, -16.194], [-0.217, 7.131, -15.954], [-4.442, 7.278, -16.332], [-2.218, 8.596, -16.35], [-0.401, 4.682, -15.703], [-2.4, 10.179, -14.493], [1.927, 3.882, -14.493], [1.729, 7.565, -14.438], [-4.327, 5.797, -14.38], [-1.994, 6.794, -14.278], [-0.649, 8.758, -13.872], [0.54, 5.603, -13.781], [3.651, 5.754, -14.024], [-6.343, 7.099, -14.143], [-3.948, 8.518, -13.878], [-2.12, 4.333, -13.852], [-0.934, 1.909, -12.343], [-3.903, 4.688, -12.182], [-0.325, 4.232, -12.004], [-2.196, 8.506, -11.896], [-4.251, 10.019, -11.909], [-6.066, 7.193, -10.162], [2.015, 7.053, -10.111], [-2.024, 7.13, -9.952], [-0.033, 5.686, -10.009], [-4.124, 5.843, -9.868], [-3.928, 11.416, -9.771], [-6.044, 8.424, -8.077], [-1.976, 2.804, -8.071], [-1.991, 8.547, -7.954], [-3.984, 4.25, -8.036], [0.002, 4.252, -8.029], [-4.033, 9.863, -7.951], [-2.004, 7.084, -6.011], [-6.011, 7.084, -6.011], [-2.004, 1.417, -6.011], [-4.007, 5.667, -6.011], [-8.014, 5.667, -6.011], [0.0, 5.667, -6.011], [-4.007, 4.25, -4.007], [-4.007, 9.918, -4.007], [0.0, 4.25, -4.007], [-2.004, 8.501, -4.007], [-6.011, 8.501, -4.007], [-2.004, 2.834, -4.007], [-2.004, 7.084, -2.004], [-6.011, 7.084, -2.004], [-2.004, 1.417, -2.004], [-4.007, 5.667, -2.004], [-8.014, 5.667, -2.004], [0.0, 5.667, -2.004], [-4.007, 4.25, 0.0], [-4.007, 9.918, 0.0], [0.0, 4.25, 0.0], [-2.004, 8.501, 0.0], [-6.011, 8.501, 0.0], [-2.004, 2.834, 0.0], [-2.004, 7.084, 2.004], [-6.011, 7.084, 2.004], [-2.004, 1.417, 2.004], [-4.007, 5.667, 2.004], [-8.014, 5.667, 2.004], [0.0, 5.667, 2.004], [-4.007, 4.25, 4.007], [-4.007, 9.918, 4.007], [0.0, 4.25, 4.007], [-2.004, 8.501, 4.007], [-6.011, 8.501, 4.007], [-2.004, 2.834, 4.007], [-2.004, 7.084, 6.011], [-6.011, 7.084, 6.011], [-2.004, 1.417, 6.011], [-4.007, 5.667, 6.011], [-8.014, 5.667, 6.011], [0.0, 5.667, 6.011], [-4.024, 9.877, 7.976], [-4.01, 4.256, 8.024], [0.02, 4.237, 8.033], [-2.008, 8.534, 7.956], [-1.995, 2.862, 7.994], [-6.015, 8.418, 8.09], [-3.872, 11.328, 9.906], [-4.11, 5.808, 9.878], [0.038, 5.705, 9.959], [2.042, 7.081, 9.983], [-2.005, 7.078, 9.949], [-6.045, 7.172, 10.203], [-4.6, 10.036, 11.856], [-2.232, 8.291, 11.982], [-4.016, 4.659, 12.159], [-1.434, 2.016, 12.237], [-0.23, 4.478, 12.221], [-6.129, 7.288, 13.296], [-2.192, 4.372, 13.697], [3.299, 5.842, 13.858], [-0.667, 8.822, 13.953], [-3.794, 8.808, 13.901], [-4.256, 5.847, 14.321], [0.002, 3.026, 14.275], [0.074, 5.838, 14.224], [-2.099, 6.967, 14.318], [1.612, 7.73, 14.539], [-6.47, 4.978, 14.508], [2.081, 3.996, 14.608], [-3.953, 4.262, 16.197], [0.159, 1.172, 15.934], [-4.403, 7.57, 15.989], [1.799, 5.838, 16.393], [-2.25, 8.574, 16.249], [0.049, 7.626, 16.349], [-4.15, 10.188, 16.305], [-0.157, 4.604, 16.209], [-2.165, 5.721, 16.353], [-1.425, 2.779, 16.792], [1.542, 2.922, 16.723], [-5.788, 5.722, 16.761], [-2.018, 7.164, 18.308], [2.158, 4.428, 18.475], [-2.212, 4.357, 18.974], [-6.231, 7.178, 19.057], [-2.66, 2.048, 18.817], [-6.697, 4.833, 18.838], [-3.98, 6.033, 18.616], [0.131, 3.405, 18.976], [-0.092, 5.922, 18.371], [-4.083, 8.616, 18.337], [-4.726, 3.473, 18.57], [-0.658, 0.789, 18.592], [-0.754, 4.677, 20.867], [-4.615, 7.49, 20.658], [-3.583, 3.819, 20.928], [0.438, 0.984, 21.058], [-0.222, 7.236, 20.792], [-4.229, 10.11, 20.721], [-2.784, 6.013, 21.22], [1.407, 3.098, 21.348], [-1.455, 2.364, 20.927], [-5.486, 5.209, 20.929], [1.541, 5.525, 20.458], [-2.413, 8.406, 20.43], [-1.957, 6.621, 23.322], [2.037, 3.825, 23.495], [-2.286, 4.043, 23.036], [-6.349, 6.804, 23.242], [-2.834, 1.796, 22.911], [-6.855, 4.585, 22.865], [-4.221, 5.615, 23.515], [-0.181, 2.8, 23.603], [0.241, 5.3, 22.879], [-3.932, 8.189, 22.79], [-5.029, 3.126, 22.834], [-1.024, 0.32, 22.902], [-0.279, 4.328, 25.487], [-4.35, 7.026, 25.489], [-4.115, 3.826, 25.05], [-0.006, 1.066, 25.269], [-0.211, 7.053, 24.901], [-4.172, 9.993, 24.903], [-2.338, 5.454, 25.498], [1.767, 2.693, 25.633], [-2.026, 2.635, 25.464], [-5.963, 5.36, 25.788], [1.709, 5.536, 25.512], [-2.416, 8.274, 25.143]]}, "structure_relaxed_in_r2scan": {"lattice_angstrom": [[4.007, 5.667, 0.0], [-8.015, 5.667, 0.0], [-5.909, -0.151, 44.0]], "species": ["Ru", "Ru", "Si", "Ru", "Ru", "Ru", "Ru", "Si", "Ru", "Si", "Ru", "Si", "Si", "Si", "Si", "Ru", "Si", "Ru", "Ru", "Ru", "Si", "Ru", "Ru", "Zn", "Se", "Se", "Zn", "Se", "Se", "Se", "Se", "Zn", "Zn", "Zn", "Zn", "Zn", "Zn", "Se", "Se", "Se", "Se", "Se", "Se", "Zn", "Zn", "Zn", "Se", "Se", "Se", "Zn", "Zn", "Zn", "Se", "Se", "Se", "Zn", "Zn", "Zn", "Se", "Se", "Se", "Zn", "Zn", "Zn", "Se", "Se", "Se", "Zn", "Zn", "Zn", "Se", "Se", "Se", "Zn", "Zn", "Zn", "Se", "Se", "Se", "Zn", "Zn", "Zn", "Se", "Se", "Se", "Zn", "Zn", "Zn", "Zn", "Zn", "Zn", "Se", "Se", "Se", "Se", "Zn", "Se", "Zn", "Se", "Zn", "Ru", "Ru", "Ru", "Ru", "Ru", "Ru", "Ru", "Si", "Si", "Si", "Si", "Si", "Si", "Si", "Ru", "Ru", "Ru", "Ru", "Si", "Ru", "Ru", "Ru", "Ru", "Si", "Si", "Ru", "Ru", "Si", "Si", "Ru", "Ru", "Ru", "Ru", "Ru", "Ru", "Si", "Si", "Si", "Si", "Ru", "Ru", "Ru", "Ru", "Ru", "Ru", "Ru", "Ru", "Si", "Si", "Ru", "Ru", "Si", "Si", "Ru", "Ru", "Ru", "Ru", "Ru", "Ru", "Si", "Si", "Si", "Si", "Ru", "Ru", "Ru", "Ru", "Ru", "Ru", "Ru", "Ru"], "cartesian_positions_angstrom": [[1.097, 3.216, -16.736], [-2.483, 5.803, -16.387], [-0.295, 1.408, -16.563], [-1.989, 3.098, -16.572], [-4.468, 9.675, -16.293], [-6.366, 5.923, -16.38], [1.846, 5.867, -16.265], [-4.186, 4.148, -16.16], [-0.234, 7.161, -15.99], [-4.463, 7.319, -16.311], [-2.234, 8.624, -16.424], [-0.404, 4.733, -15.696], [-2.409, 10.185, -14.523], [1.934, 3.892, -14.516], [1.705, 7.607, -14.452], [-4.353, 5.781, -14.333], [-2.005, 6.773, -14.235], [-0.687, 8.727, -13.899], [0.535, 5.636, -13.792], [3.613, 5.747, -14.082], [-6.349, 7.095, -14.11], [-3.882, 8.499, -13.91], [-2.08, 4.303, -13.87], [-0.905, 1.897, -12.352], [-3.885, 4.655, -12.178], [-0.274, 4.217, -12.007], [-2.204, 8.492, -11.882], [-4.263, 9.999, -11.923], [-6.04, 7.185, -10.146], [2.029, 7.041, -10.113], [-2.007, 7.115, -9.938], [-0.024, 5.664, -10.022], [-4.104, 5.833, -9.862], [-3.901, 11.398, -9.804], [-6.037, 8.425, -8.083], [-1.962, 2.795, -8.086], [-1.984, 8.548, -7.96], [-3.97, 4.242, -8.023], [0.009, 4.249, -8.019], [-4.024, 9.868, -7.955], [-2.004, 7.084, -6.011], [-6.011, 7.084, -6.011], [-2.004, 1.417, -6.011], [-4.007, 5.667, -6.011], [-8.014, 5.667, -6.011], [0.0, 5.667, -6.011], [-4.007, 4.25, -4.007], [-4.007, 9.918, -4.007], [0.0, 4.25, -4.007], [-2.004, 8.501, -4.007], [-6.011, 8.501, -4.007], [-2.004, 2.834, -4.007], [-2.004, 7.084, -2.004], [-6.011, 7.084, -2.004], [-2.004, 1.417, -2.004], [-4.007, 5.667, -2.004], [-8.014, 5.667, -2.004], [0.0, 5.667, -2.004], [-4.007, 4.25, 0.0], [-4.007, 9.918, 0.0], [0.0, 4.25, 0.0], [-2.004, 8.501, 0.0], [-6.011, 8.501, 0.0], [-2.004, 2.834, 0.0], [-2.004, 7.084, 2.004], [-6.011, 7.084, 2.004], [-2.004, 1.417, 2.004], [-4.007, 5.667, 2.004], [-8.014, 5.667, 2.004], [0.0, 5.667, 2.004], [-4.007, 4.25, 4.007], [-4.007, 9.918, 4.007], [0.0, 4.25, 4.007], [-2.004, 8.501, 4.007], [-6.011, 8.501, 4.007], [-2.004, 2.834, 4.007], [-2.004, 7.084, 6.011], [-6.011, 7.084, 6.011], [-2.004, 1.417, 6.011], [-4.007, 5.667, 6.011], [-8.014, 5.667, 6.011], [0.0, 5.667, 6.011], [-4.017, 9.883, 7.959], [-4.005, 4.26, 8.013], [0.018, 4.268, 8.035], [-2.003, 8.53, 7.965], [-1.983, 2.874, 7.995], [-6.022, 8.441, 8.078], [-3.852, 11.359, 9.867], [-4.108, 5.857, 9.834], [0.029, 5.739, 9.981], [2.059, 7.086, 9.968], [-2.007, 7.122, 9.981], [-6.039, 7.213, 10.17], [-4.476, 10.043, 11.843], [-2.264, 8.498, 11.938], [-4.005, 4.69, 12.115], [-1.393, 2.032, 12.225], [-0.144, 4.495, 12.214], [-6.111, 7.303, 13.324], [-2.161, 4.348, 13.605], [3.378, 5.889, 13.871], [-0.644, 8.838, 13.93], [-3.773, 8.813, 13.953], [-4.213, 5.86, 14.268], [0.028, 3.057, 14.302], [0.102, 5.9, 14.214], [-2.066, 6.986, 14.27], [1.662, 7.759, 14.533], [-6.401, 4.961, 14.564], [2.105, 4.067, 14.634], [-3.903, 4.2, 16.083], [0.196, 1.23, 15.966], [-4.363, 7.601, 15.946], [1.872, 5.847, 16.354], [-2.206, 8.584, 16.24], [0.067, 7.591, 16.369], [-4.054, 10.285, 16.383], [-0.118, 4.64, 16.185], [-2.167, 5.732, 16.322], [-1.414, 2.817, 16.785], [1.574, 2.946, 16.718], [-5.615, 5.727, 16.776], [-1.932, 7.173, 18.242], [2.168, 4.399, 18.508], [-2.21, 4.406, 19.002], [-6.27, 7.192, 19.028], [-2.771, 2.152, 18.754], [-6.823, 4.915, 18.78], [-3.902, 6.111, 18.808], [0.118, 3.402, 19.026], [-0.025, 5.875, 18.339], [-4.067, 8.602, 18.278], [-4.816, 3.592, 18.577], [-0.815, 0.816, 18.657], [-0.823, 4.648, 20.945], [-4.787, 7.46, 20.768], [-3.65, 3.764, 20.939], [0.36, 0.942, 21.038], [-0.316, 7.197, 20.739], [-4.305, 10.069, 20.7], [-2.865, 5.971, 21.301], [1.253, 3.086, 21.396], [-1.561, 2.345, 20.887], [-5.564, 5.152, 20.892], [1.457, 5.485, 20.479], [-2.542, 8.292, 20.358], [-1.978, 6.591, 23.383], [2.047, 3.819, 23.507], [-2.258, 4.022, 23.048], [-6.317, 6.806, 23.258], [-2.897, 1.801, 22.866], [-6.895, 4.61, 22.852], [-4.241, 5.582, 23.579], [-0.133, 2.795, 23.712], [0.225, 5.291, 22.918], [-3.859, 8.159, 22.786], [-5.06, 3.097, 22.878], [-1.035, 0.351, 22.964], [-0.226, 4.342, 25.546], [-4.356, 6.957, 25.548], [-4.122, 3.784, 25.078], [0.007, 0.987, 25.348], [-0.196, 7.035, 24.947], [-4.195, 9.928, 24.901], [-2.33, 5.398, 25.542], [1.766, 2.654, 25.69], [-1.996, 2.604, 25.438], [-5.997, 5.278, 25.842], [1.747, 5.57, 25.693], [-2.428, 8.21, 25.2]]}}], "notes_on_the_results": {"notes": ["the search could add or remove atoms at the chemical potentials given, as if from a reservoir, and the interface energy includes what that gained; had the two crystals been their only source, with pure elements left over, the same cells would give 1.30 J/m², or less if those elements reacted in turn", "the calculated gap is 0.2 to 0.4 eV narrower than the measured one"]}, "run_times": ["structure search with the learned potential PET-MAD (171 atoms): 706 s on 16 vCPUs (AMD EPYC).", "r²SCAN relaxation in our DFT code (171 atoms): 540 s on 16 vCPUs (AMD EPYC).", "r²SCAN single point in our DFT code (171 atoms): 1,049 s on 60 vCPUs (AMD EPYC)."]}